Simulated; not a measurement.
{"capacitor": "A film of polar (Pca2₁) ZrO₂ (001), 8 cation planes thick, at the polar bulk's lattice, between Rh(111) electrodes", "model": "It's a periodic stack at 0 K, which starts as one domain with abrupt, coherent interfaces, though the search may move their outermost anions. One slab of the electrode joins the film's top to the next image's bottom, which shorts the capacitor. The cell's area is 80.0 Å², each plane has 6 of the film's cations, and the electrodes are strained onto it. Unless a change is named, the film starts stoichiometric, with each face ending in half of a plane of O, one for each outermost cation. Polarisation is counted from the cubic fluorite's, with every O kept between its two planes of cations.", "method": "Plane-wave PAW DFT in VASP 6.6.1 at 520 eV, with 3 irreducible k-points, Gaussian smearing of 0.15 eV and no spin. For each face the learned potential PET-MAD proposed structures, from a basin-hopping search of the registry and the outermost atoms' places, at one orientation of the electrode. Where it found several low ones, they were ranked by three DFT steps each, in a film of 6 cation planes whose middle was held as in the bulk. The whole stack's atoms and its third cell vector were then relaxed in r²SCAN+rVV10, with PET-MAD proposing the steps. Every other method is a single point on that structure. A barrier is the distance from the Fermi level to the film's band edge, extrapolated to its outermost cations along the straight line of the electrostatic potential at its middle's atoms, whose slope is the field. In a polar (001) fluorite that line is fitted with a tail from each face, which falls to 31% a plane, so its field is the one that the middle would have without the faces' distortions. r²SCAN+rVV10's edges are those of a crystal that repeats the film's middle, on a Γ-centred mesh and without spin–orbit coupling. Each other method's edges are those, moved by its difference from r²SCAN+rVV10 in the bulk. r²SCAN+rVV10, PBEsol, LDA and RPBE, whose gaps are too small, are each self-consistent in the whole stack, as is TASK, whose gap is wider. The values with HSE06's edges keep r²SCAN+rVV10's potential and Fermi level in the stack. The polarisation is the Berry phase of the crystal that repeats the middle, and the displacement field adds the electrons' response to the film's field, by PBEsol's optical permittivity. A layer's offset is null where it lacks a fifth or more of the bulk's anions. A contact is a pair within 1.2 times the sum of its covalent radii, and isn't a bond where anions lie between two metals.", "known_errors": "These ideal interfaces miss our marks against measured ones, which are rough, oxidised and full of defects. Our 52 barriers with HSE06's edges are a mean of 0.6 eV (28%) off, counting three that we couldn't calculate as wholly wrong, and their changes between electrodes 0.47 eV (94%), with 71% of signs right. In GaN the Fermi level always came out too near the valence band, by up to 1.2 eV. In our own tests, HSE06 in the whole stack differed from its edges alone by a mean of 0.15 eV, and by up to 0.7 (25%). An electrode twice as thick moved two stacks' barriers by up to 0.07 eV (3%), and Quantum ESPRESSO matched VASP's PBEsol barriers to a mean of 0.01 eV (under 1%). The barriers' changes on switching also miss our mark. Eight are a mean of 0.7 eV (130%) from measured ones, which is worse than guessing no change. SrRuO₃'s screening length on BaTiO₃ is 2.1 and 3.4 times two measured ones. An electrode twice as thick moved two stacks' changes by 0.05 eV (14 and 10%). Faces of nearly the same energy can have very different barriers, and the search can miss a lower one. Between HfO₂, Hf₀.₅Zr₀.₅O₂ and ZrO₂ on one electrode, beyond the usual shift between those films, 30% of the barriers differed by over 0.25 eV (14% of their mean), and the worst by 2.5 eV, which can reverse the change on switching. So such a difference may come from the face that was found, and not from the film or electrode.", "numerical_checks": "The relaxation took 5 DFT points, and left a largest force of 0.024 eV/Å. With the faces' tails fitted, r²SCAN+rVV10's voltage across the film, as the top's barrier less the bottom's, is 0.67 V, where a plain line gives 0.37. A single point with spin ended with no moment over 0.05 µB. A finer k-mesh moves PBEsol's barriers by up to 0.001 eV (0.0% of its gap), and the voltage across the film from 0.651 to 0.649 V (by 0%).", "the_film's_bulk": {"lattice": "stress-free", "atoms_in_its_cell": 12, "that_cell's_r²SCAN+rVV10_edges_A": [5.269, 5.059, 5.081], "angles_deg": [90.0, 90.0, 90.0], "gaps_eV": {"r²SCAN+rVV10": 4.39, "PBEsol": 3.83, "LDA": 3.79, "RPBE": 3.93, "TASK": 5.1, "HSE06": 5.53}, "the_polar_phase's_r²SCAN+rVV10_polarisation_across_the_film_uC_per_cm2": 54.3, "its_PBEsol_optical_permittivity": 5.43}, "the_electrodes": {"crystal": "fcc Rh", "face": "Rh(111)", "r²SCAN+rVV10_bulk_a_b_c_A": [3.795, 3.795, 3.795], "principal_strains_to_fit_the_film_percent": [3.8, -5.0], "atomic_planes": 5, "atoms_in_its_first_plane": {"Rh": 13}}, "on_switching": {"about": "The downward state is the upward one inverted. Each polarity has its own lowest interfaces, so these include any change in their bonding or registry, which a real electrode may not follow. The effective screening length is ε₀ times the barrier's change over the displacement field's, and is negative where that bonding outweighs the imperfect screening.", "either_electrode": {"electron_barrier_with_the_polarisation_pointing_away_less_towards_it_eV": {"r²SCAN+rVV10": -0.67, "PBEsol": -0.65, "LDA": -0.64, "RPBE": -0.66, "TASK": -0.74, "the_methods_agree_in_sign": "yes", "PBEsol_on_a_finer_k-mesh": -0.65}, "r²SCAN+rVV10_effective_screening_length_A": -0.047}}, "polarised_upwards": {"outcome": "It stays polar, with 113% of the bulk's polarisation across its middle.", "between_the_outermost_cation_planes_A": 17.58, "barriers_at_the_bottom_and_top_eV": {"HSE06's edges on r²SCAN+rVV10's line-up": {"for_electrons": [2.34, 3.01], "for_holes": [3.21, 2.54]}, "r²SCAN+rVV10": {"for_electrons": [1.93, 2.6], "for_holes": [2.48, 1.81]}, "PBEsol": {"for_electrons": [1.65, 2.3], "for_holes": [2.2, 1.55]}, "LDA": {"for_electrons": [1.61, 2.25], "for_holes": [2.2, 1.55]}, "RPBE": {"for_electrons": [1.69, 2.35], "for_holes": [2.25, 1.6]}, "TASK": {"for_electrons": [2.27, 3.01], "for_holes": [2.85, 2.11]}, "PBEsol_on_a_finer_k-mesh": {"for_electrons": [1.65, 2.3], "for_holes": [2.2, 1.55]}}, "upward_field_in_the_film_MV_per_cm": {"r²SCAN+rVV10": 3.8, "PBEsol": 3.7, "LDA": 3.7, "RPBE": 3.7, "TASK": 4.2}, "r²SCAN+rVV10_in_the_middle": {"upward_polarisation_of_its_structure_at_no_field_uC_per_cm2": 61.1, "upward_displacement_field_uC_per_cm2": 63.0, "strain_across_the_film_percent": -0.4}, "r²SCAN+rVV10_cation_planes_from_the_bottom": {"height_A": [0.0, 2.52, 5.06, 7.6, 10.13, 12.65, 15.16, 17.58], "cations'_offset_above_their_layer's_anions_A": [null, 0.32, 0.32, 0.32, 0.33, 0.34, 0.36, null], "that_offset_in_the_bulk_A": [0.29, 0.29, 0.29, 0.29, 0.29, 0.29, 0.29, 0.29], "states_at_the_Fermi_level_per_eV_and_cation": [0.044, 0.0022, 0.00015, 1.2e-05, 3.2e-05, 0.00043, 0.0058, 0.072], "cations'_mean_Bader_charge_e": [2.59, 2.68, 2.68, 2.68, 2.68, 2.68, 2.68, 2.45]}, "r²SCAN+rVV10_interfaces": {"bottom": {"outermost_cations_to_the_electrode's_first_plane_A": 3.04, "that_plane's_buckling_A": 0.24, "outermost_non-metals'_heights_beyond_those_cations_A": {"O": [1.05, 1.13, 1.17, 1.29, 1.3, 1.69]}, "contacts_from_the_film_to_the_electrode": [{"pair": "O–Rh", "per_nm2": 12.5, "shortest_and_mean_A": [2.0, 2.08]}, {"pair": "Zr–Rh", "per_nm2": 22.5, "shortest_and_mean_A": [2.99, 3.47]}], "Bader_charge_of_the_electrode's_nearer_half_e_per_nm2": 1.65, "outermost_non-metals'_mean_Bader_charges_e": {"O": -1.15}, "search": "PET-MAD relaxed 192 structures, and DFT tried 4. In J/m² over the chosen one they had 0.00, 0.03, 0.00, 0.04 in r²SCAN+rVV10, roughly, and -0.02, -0.01, 0.00, 0.00 on PET-MAD."}, "top": {"outermost_cations_to_the_electrode's_first_plane_A": 2.45, "that_plane's_buckling_A": 0.38, "outermost_non-metals'_heights_beyond_those_cations_A": {"O": [0.18, 0.21, 0.24, 0.26, 0.34, 0.35]}, "contacts_from_the_film_to_the_electrode": [{"pair": "O–Rh", "per_nm2": 7.5, "shortest_and_mean_A": [2.13, 2.18]}, {"pair": "Zr–Rh", "per_nm2": 32.5, "shortest_and_mean_A": [2.63, 3.16]}], "Bader_charge_of_the_electrode's_nearer_half_e_per_nm2": -1.91, "outermost_non-metals'_mean_Bader_charges_e": {"O": -1.23}, "search": "PET-MAD relaxed 192 structures, and DFT tried 4. In J/m² over the chosen one they had 0.00, 0.17, 0.28, 0.28 in r²SCAN+rVV10, roughly, and 0.00, 0.18, 0.25, 0.28 on PET-MAD."}}, "r²SCAN+rVV10_structure": {"formula": "O96Zr48Rh65", "cell_A": [[5.269, 5.059, 0.0], [-5.269, 10.118, 0.0], [-1.99, 3.286, 31.848]], "only_these_atoms_are_printed": "those from 0.7 Å inside the outermost cations' planes to 3.7 Å outside", "atoms_x_y_z_A": "Rh 0.50 3.64 -3.13; Rh -2.83 12.11 -3.12; Rh 1.23 9.04 -3.11; Rh 0.04 0.96 -3.08; Rh -0.81 10.64 -3.07; Rh -0.45 13.33 -3.06; Rh -3.27 9.47 -3.03; Rh 0.87 6.39 -3.02; Rh 1.65 11.80 -3.02; Rh 2.90 4.86 -3.00; Rh -1.19 7.89 -2.97; Rh -1.55 5.21 -2.95; Rh 3.31 7.56 -2.89; O 0.73 10.48 -1.69; O -1.85 3.90 -1.30; O 3.75 3.90 -1.29; O 0.92 3.67 -1.17; O -3.87 9.14 -1.13; O -1.13 8.49 -1.05; Zr -0.23 4.91 -0.06; Zr 2.43 2.73 -0.04; Zr 2.48 7.60 -0.02; Zr -0.10 15.03 0.00; Zr -2.75 7.80 0.04; Zr -0.25 10.10 0.08; O 0.71 6.64 0.55; O -1.95 11.09 0.61; O -1.94 6.00 0.64; O 3.38 5.99 0.64; O 0.72 1.60 0.66; Zr -2.50 10.16 17.55; Zr -2.58 5.02 17.56; Zr 0.06 7.55 17.56; Zr 0.14 12.63 17.56; Zr 0.20 2.64 17.61; Zr 2.84 5.04 17.62; O -3.04 12.11 17.76; O -0.51 10.73 17.78; O -3.20 6.93 17.82; O -0.67 5.67 17.84; O 4.80 5.83 17.91; O 1.92 6.79 17.93; Rh -2.43 12.37 19.84; Rh -0.37 10.80 19.94; Rh -1.07 5.43 19.94; Rh -3.17 6.95 19.95; Rh 0.37 1.02 20.00; Rh 1.37 6.61 20.02; Rh 1.68 9.27 20.03; Rh -0.75 8.15 20.06; Rh 3.72 7.80 20.07; Rh 0.88 3.83 20.08; Rh 0.04 13.57 20.09; Rh -2.82 9.62 20.10; Rh 3.28 4.92 20.23"}}, "run_times": ["r²SCAN+rVV10 relaxation of the film's bulk crystal in VASP (12 atoms): 608 s on 32 vCPUs (AMD EPYC).", "r²SCAN+rVV10, PBEsol, LDA, RPBE, TASK band edges of the film's bulk crystal in VASP (12 atoms): 92 s on 32 vCPUs (AMD EPYC).", "HSE06 band edges of the film's bulk crystal in VASP (12 atoms): 2,387 s on 32 vCPUs (AMD EPYC).", "r²SCAN+rVV10 Berry phases and PBEsol optical permittivity of the film's bulk crystal in VASP (12 atoms): 736 s on 32 vCPUs (AMD EPYC).", "r²SCAN+rVV10 relaxation of an electrode's bulk crystal in VASP (4 atoms): 387 s on 16 vCPUs (AMD EPYC).", "search for an interface's structure with the learned potential PET-MAD, 2 runs (137 atoms): 772 to 823 s each on 32 vCPUs (AMD EPYC, Intel Xeon).", "first relaxation of a capacitor with the learned potential PET-MAD, 8 runs (173 to 209 atoms): 16 to 23 s each on 8 vCPUs (AMD EPYC, Intel Xeon).", "r²SCAN+rVV10 relaxation of a capacitor in VASP, with steps from PET-MAD, 8 runs (173 to 209 atoms): 3,579 to 12,244 s each on 32 vCPUs (AMD EPYC, Intel Xeon).", "r²SCAN+rVV10 single point of a capacitor in VASP, with Bader charges by critic2 (209 atoms): 4,121 s on 32 vCPUs (AMD EPYC).", "PBEsol, LDA, RPBE single points of a capacitor in VASP (209 atoms): 3,390 s on 32 vCPUs (AMD EPYC).", "PBEsol single point of a capacitor in VASP (209 atoms): 2,248 s on 32 vCPUs (AMD EPYC).", "r²SCAN+rVV10 single point of a capacitor with spin in VASP (209 atoms): 7,149 s on 32 vCPUs (AMD EPYC).", "TASK single point of a capacitor in VASP (209 atoms): 2,858 s on 32 vCPUs (AMD EPYC).", "r²SCAN+rVV10 band edges and Berry phase of a crystal that repeats the film's middle in VASP (12 atoms): 84 s on 32 vCPUs (Intel Xeon)."]}